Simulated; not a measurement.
{"formula": "CuScSeS", "space_group": "C2/m", "property": "band gap", "method": {"name": "HSE06, without phonons or spin–orbit coupling, but for the values that name the coupling", "program": "dft", "known_error": "In our tests on 80 compounds of Cu or Ag, HSE06 missed the measured gap by 0.35 eV on average, and was usually too narrow."}, "notes": ["Coordinates of k are in the reciprocal axes of the conventional cell."], "values": {"band_gap_eV": 1.68, "gap_type": "indirect", "valence_top_at": "Γ", "conduction_bottom_at": "zone-boundary point k = (0.5, 0.5, −0.5)", "least_direct_gap_eV": 1.77, "least_direct_gap_at": "Γ", "band_gap_with_spin_orbit_eV": 1.65}, "structure": {"cell": {"a": 13.948, "b": 3.779, "c": 6.601, "beta": 115.74}, "sites": [["Cu", "4i", 0.0648, 0, 0.3909], ["Sc", "4i", 0.2534, 0, 0.2649], ["Se", "4i", 0.1269, 0, 0.8069], ["S", "4i", 0.3655, 0, 0.6914]], "relaxed_in": "r²SCAN", "starting_structure": "a calculated one, made by putting other elements into a structure from the Materials Project or the Crystallography Open Database and relaxing it with the learned potential PET-OMat"}, "ground_state": {"method": "r²SCAN", "program": "dft", "energy_above_hull_meV_per_atom": 1, "band_gap_eV": 1.01, "magnetic_order": "none"}, "notes_on_the_results": {"notes": ["The gap with spin–orbit coupling is HSE06's, less the 0.03 eV that the coupling takes from the gap in r²SCAN on this structure."]}, "run_times": {"this_property": ["HSE06 single point with band energies (8 atoms, 108 k-points, bands at 3 k-points): 24 s on 16 vCPUs (AMD EPYC).", "r²SCAN+SOC single point with band energies (8 atoms, 60 k-points, with a search for the band edges over many further k-points): 28 s on 16 vCPUs (AMD EPYC).", "Together these used 14 vCPU-minutes.", "Of these, the runs added for a study of the band edges with spin–orbit coupling (methods run: r²SCAN+SOC) used 7.5 vCPU-minutes.", "A calculation may also rest on runs that weren't added for it."]}}